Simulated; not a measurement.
{"formula": "Ba(BF4)3", "space_group": "P6_3/m", "property": "electric field gradients and quadrupole couplings", "method": {"name": "r²SCAN", "program": "dft", "known_error": "In our tests on 74 crystals, none a known magnet or with a U, 83 quadrupole couplings lay typically 10% from the measured ones, but small ones can be far off, and in four salts with nearly degenerate d orbitals Fe's Mössbauer splittings were mostly 1.6 to 3 times too large."}, "notes": ["The gradients are for atoms at rest. Vzz is the tensor's principal value of largest size. A coupling is the size of eQVzz/h, for the isotope's tabulated quadrupole moment Q (Stone, IAEA, INDC(NDS)-0833, 2021). A site's number counts its element's sites in the structure's order.", "The gradients are those of the magnetic state, whose order, uneven filling of the orbitals or slight distortion can give a site a gradient or an asymmetry that the structure's symmetry forbids. Where it makes a site's atoms differ, the largest is given. An NQR line leaves out the hyperfine field of that order, which would split it.", "The remaining notes are on the crystal's structure and ground state.", "Without a U, r²SCAN can turn an insulating oxide or halide with moments into a metal.", "r²SCAN can give a metal moments that are too large, or that the real one lacks, and can choose the wrong order."], "caution": "Some of these results are doubtful; see the notes after them.", "structure": {"cell": {"a": 9.37, "c": 6.463}, "sites": [["Ba", "2c", "1/3", "2/3", 0.25], ["B", "6h", 0.3957, 0.1012, 0.25], ["F", "6h", 0.0073, 0.4645, 0.25], ["F", "6h", 0.225, 0.0154, 0.25], ["F", "12i", 0.2014, 0.7499, 0.573]], "relaxed_in": "r²SCAN", "starting_structure": "a calculated one from the Alexandria database"}, "values": {"sites": {"Ba": {"Vzz_1e21_V_per_m2": -2.96, "asymmetry": 0.0, "isotope": "137Ba", "quadrupole_coupling_size_MHz": 16.9, "highest_NQR_line_MHz": 8.45}, "B": {"Vzz_1e21_V_per_m2": -0.2, "asymmetry": 0.59, "Vzz_axis": "at right angles to c", "isotope": "11B", "quadrupole_coupling_size_MHz": 0.199, "highest_NQR_line_MHz": 0.105}, "F1": {"Vzz_1e21_V_per_m2": 14.8, "asymmetry": 0.02}, "F2": {"Vzz_1e21_V_per_m2": -12.4, "asymmetry": 0.62}, "F3": {"Vzz_1e21_V_per_m2": 13.2, "asymmetry": 0.49}}}, "ground_state": {"method": "r²SCAN", "program": "dft", "energy_above_hull_meV_per_atom": 65, "magnetic_order": "ferromagnetic", "kind_of_order_is_decided_in_this_method": false}, "notes_on_the_results": {"notes": ["By Löwdin's projections, B's p orbital along the axis of Vzz holds 0.50 electrons, and the two across it 0.50 each on average. These counts move charge from anions to cations, so they compare only between sites with like neighbours, and to about 0.03 electron. In our tests an imbalance of under 0.2 electron followed the gradient poorly.", "At Ba, F1, F2 and F3, a coarser mesh of k-points may change the gradient by up to a quarter, or by 0.04 × 10²¹ V/m² where it is small.", "The remaining notes are on the crystal's structure and ground state.", "The magnetic order is undecided, since a rougher run with opposed spins, which are slight within the atomic spheres, ended near or below parallel spins and wasn't followed up.", "The ground state's Fermi level lies less than 0.1 eV below a gap of about 9.3 eV, with 2 holes between them for every 32 atoms."]}, "run_times": {"this_property": ["r²SCAN single point with electric field gradients, 2 runs (32 atoms, spin-polarised): 28 s (175 k-points) and 59 s (288 k-points) on 16 vCPUs (AMD EPYC).", "r²SCAN single point (32 atoms, 216 k-points, spin-polarised): 59 s on 16 vCPUs (AMD EPYC).", "Together these used 39 vCPU-minutes."]}}